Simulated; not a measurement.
{"formula": "Ba2ZnBi2", "space_group": "Ibam", "property": "point defect", "of": {"defect": "Zn vacancy"}, "method": {"name": "HSE06 supercell at one k-point, with the atoms held where r²SCAN+rVV10 left them after a search in PBEsol, and corrected for its size", "program": "VASP 6.6.1, with our DFT code for the band gap and the permittivities, and pydefect 0.10.1 for the correction"}, "notes": ["Charges from +2 to −2 were calculated, in a supercell of 50 atoms whose images lie 13.4 Å apart. There, at one mean-value k-point, away from Γ, VASP relaxed twelve defect structures with PBEsol, and then, with r²SCAN+rVV10, the best at each charge that the defect held. A relaxation stops, often at its first step in the second functional, once it is predicted to gain under 4 meV more in the first or 8 meV in the second, and that gain is counted. One that runs out of steps may have up to 50 meV left. The size correction (after Kumagai and Oba) uses a static permittivity of 17 to 26 by axis.", "At a charge of 0 or above, the vacancy's holes can bond the anions around it in many ways. So further starting structures brought those anions together, or moved one towards the empty site. The most promising new structures, if any, were also relaxed in r²SCAN+rVV10, and count where it finds them clearly lower. A still lower one isn't ruled out.", "A shallow level's depth isn't the hybrid's own, since the model takes its mass and permittivity from the study in r²SCAN.", "The remaining notes are on the crystal's structure and ground state.", "Without spin–orbit coupling, the gap in r²SCAN+rVV10 of a compound of Pb, Bi or Po can be far wider than the real one, as it is in PbTe and Bi₂Te₃.", "With spin–orbit coupling a gap in r²SCAN+rVV10 is usually too narrow, so it needn't be nearer the real one than the gap without."], "caution": "Some of these results are doubtful; see the notes after them.", "values": {"host_band_gap_eV": 0.55, "stable_charges": [0, -1, -2], "transition_levels": [{"charges": "0/-1", "above_valence_band_eV": 0.01, "below_conduction_band_eV": 0.54, "kind": "shallow acceptor"}, {"charges": "-1/-2", "above_valence_band_eV": 0.04, "below_conduction_band_eV": 0.51, "kind": "shallow acceptor"}]}, "structure": {"cell": {"a": 7.299, "b": 14.372, "c": 7.096}, "sites": [["Ba", "8j", 0.207, 0.3647, 0], ["Zn", "4a", 0, 0, 0.25], ["Bi", "8j", 0.2088, 0.1129, 0]], "relaxed_in": "r²SCAN+rVV10", "starting_structure": "a measured one from the Crystallography Open Database"}, "ground_state": {"method": "r²SCAN+rVV10", "program": "our DFT code", "energy_above_hull_meV_per_atom": 0, "magnetic_order": "none"}, "notes_on_the_results": {"notes": ["VASP then ran HSE06 on two of the defect's structures and on the perfect cell, with the atoms held. Those are the states that were stable in r²SCAN or might become so, and the hybrid hasn't tested any other charge. The valence-band top is the perfect cell's highest level, moved by r²SCAN's step from its k-point to the true top, and the gap of 0.6 eV is HSE06's by our DFT code. Spin–orbit coupling is left out, and may narrow that gap by up to about 1 eV.", "As the Fermi level rises through the gap, the defect's charge goes from 0 to −1, then −2. (0/−1) is shallow: no deeper state of its hole was found, and a hydrogen-like model with a calculated band mass of 0.34 free-electron masses binds it by roughly 0.011 eV. (−1/−2) is shallow: no deeper state of its hole was found, and a hydrogen-like model with a calculated band mass of 0.34 free-electron masses binds it by roughly 0.044 eV. No positive state was found to be stable in the gap.", "Counting from the valence-band top, the study from r²SCAN+rVV10's energies, in the same gap, has (0/−1) shallow, about 0.011 eV from the valence-band top by a hydrogen-like model; (−1/−2) shallow, about 0.044 eV from the valence-band top by a hydrogen-like model.", "At a charge of −2, its 4 nearest Bi (at first 2.85 Å away) move about 0.2 Å outwards, and its 4 nearest Ba (at first 3.39 Å away) move about 0.25 Å inwards.", "In HSE06 some of the charge is in a band at a charge of −1, so that state is left out.", "These further numbers aren't settled. A state at a charge of −1 isn't counted, since some of the charge is in a band. If it is counted, then by HSE06's own states, at −1 and −2, (−1/−2) lies 0.15 eV above the valence-band top. The energy of so spread a hole depends on the cell. At its one k-point, the perfect crystal's highest filled level lies 0.19 eV below the valence-band top, and the hole gains up to 0.07 eV by exchange with itself.", "The remaining notes are on the crystal's structure and ground state.", "Spin–orbit coupling takes the ground state's density of states at the Fermi level from 0.00 to 0.07 per eV per atom."], "on_the_method": {"known_error": "This sort of defect wasn't checked systematically, but donors' levels deeper than 0.1 eV were 0.3 eV from measured ones on average, and anion vacancies' 0.5 eV."}}, "run_times": {"this_property": ["Our DFT code, r²SCAN single point, 2 runs (10 atoms): 9 s (32 k-points) and 12 s (120 k-points) on 4 vCPUs (AMD EPYC).", "Our DFT code, r²SCAN single point with band energies (10 atoms, 72 k-points, bands at 80 k-points): 10 s on 16 vCPUs (AMD EPYC).", "Our DFT code, r²SCAN single point with band energies (10 atoms, 72 k-points, bands at 22 k-points): 17 s on 4 vCPUs (AMD EPYC).", "Our DFT code, HSE06 single point with band energies (10 atoms, 48 k-points, bands at 2 k-points): 96 s on 16 vCPUs (Intel Xeon).", "Our DFT code, r²SCAN single point with band energies (10 atoms, 48 k-points, bands at 4 k-points): 13 s on 4 vCPUs (Intel Xeon Platinum 8488C).", "Our DFT code, r²SCAN DFPT Γ-point phonons, permittivity and Born charges with their ground state (10 atoms, 120 k-points, 7×7×7 k-mesh for the density and further k-points of its own for the field's response): 11 s on one H100 GPU.", "pydefect, finite-size charge corrections, 9 runs: 2 to 4 s each on 4 vCPUs, summing to 24 s.", "Its runs, timed or not, include those on the perfect crystal, and the semilocal search for the defect's structures."]}}